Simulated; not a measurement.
{"formula": "Sc3Pd4", "space_group": "R-3", "property": "optical response and colour of a metal", "method": {"name": "r²SCAN", "program": "dft", "known_error": "In our tests on 21 metals, its reflectance near 633 nm missed the measured one by 4 percentage points in the median, but by 19 to 28 in copper, TiN and AuAl₂, and in an earlier test by 38 in VN."}, "notes": ["The spectrum is that of independent particles, without local fields or spin–orbit coupling. The free electrons' damping isn't calculated, but taken as 0.1 eV. The transitions between bands are smeared by 0.1 eV, and their lifetimes, which would smooth peaks and dips, are left out.", "A reflectance is a flat surface's at normal incidence, and the colour is that of its mirror reflection in daylight. They and ε are means over polarisations. The film is free-standing and has that mean ε, and the sunlight is AM1.5G. The sphere is far smaller than the wavelength, and a value for a range is a mean over photon energy. The dip is the lowest clear local minimum from 390 to 750 nm, and its place is only rough.", "The lowest plasmon is taken as the first energy at which ε₁ rises through zero with an ε₂ under 2, or under 5 if that zero is sharp. The strongest peak of energy loss can lie far higher. Over 8 eV ε₁ often grazes zero, so the plasmon can be many eV wide, and another zero could have counted. Its energy hasn't been tested against measurement."], "structure": {"cell": {"a": 12.356, "c": 5.535}, "sites": [["Sc", "18f", 0.0405, 0.215, 0.2283], ["Pd", "3a", 0, 0, 0], ["Pd", "3b", 0, 0, 0.5], ["Pd", "18f", 0.0478, 0.2599, 0.7147]], "relaxed_in": "r²SCAN", "starting_structure": "a calculated one, made by putting other elements into a structure from the Materials Project or the Crystallography Open Database and relaxing it with the learned potential PET-OMat"}, "values": {"unscreened_plasma_energy_of_free_electrons_eV": 3.13, "least_unscreened_plasma_energy_over_polarisations_eV": 3.05, "polarisation_of_plasmon_and_onset": "none, as they are those of the mean ε", "lowest_plasmon_eV": 10.18, "interband_onset_eV": null, "reflectance_percent": {"450 nm": 41, "550 nm": 42, "633 nm": 45, "650 nm": 47}, "permittivity_at_633_nm": {"ε1": -0.9, "ε2": 10}, "dip_in_reflectance": {"wavelength_nm": 410, "reflectance_percent": 40}, "interband_ε2": {"0.5 eV": 97, "0.75 eV": 69, "1 eV": 39, "1.25 eV": 21, "1.5 eV": 14, "2 eV": 10, "3 eV": 11, "5 eV": 11}, "plasmonic_quality_−ε1/ε2_at_633_nm": 0.09, "colour_CIELAB": {"L*": 71, "a*": 0, "b*": 1, "C*": 1}, "sunlight_absorbed_by_an_opaque_piece_percent": 42, "daylight_through_a_10_nm_film_percent": 37, "width_of_hyperbolic_range_eV": 0.0, "absorption_of_a_small_sphere_in_water_um2_per_um3": {"400 to 700 nm": 19, "700 to 1350 nm": 6.9}, "mean_interband_ε2_from_800_to_2500_nm": 44}, "ground_state": {"method": "r²SCAN", "program": "dft", "energy_above_hull_meV_per_atom": 0, "magnetic_order": "none"}, "notes_on_the_results": {"notes": ["The free electrons' plasma energy is 3.13 eV (3.2 across c and 3.0 along c). The mean ε₁ first rises through zero at 2.01 eV, but with an ε₂ of 10 that is too damped to count as a plasmon. The lowest zero that is sharp, or has little loss, is the plasmon at 10.18 eV.", "Up to 8 eV, the mean ε₂ of the transitions between bands has a local peak of 13 at 4.6 eV. It is already over 1 at 0.3 eV, the lowest energy that is looked at, so no onset is given. A clear window, in which it stays under 1 just above the plasmon, is looked for only where the plasmon lies under 5 eV.", "At 633 nm, by axis, ε is −1.6 + 9.7i across c and 0.46 + 12i along c.", "Between 0.5 and 5 eV, a small sphere of it in water absorbs with its most prominent peak at 1.97 eV, where its cross-section for each volume is 19 μm² per μm³ and ε is −1.4 + 9.7i for the polarisation that absorbs most. By 5 eV that cross-section has risen further, to 49. The sphere's plasmon needs ε₁ near −3.5 and a small ε₂.", "From 4.46 eV to 4.58 eV, ε₁ is negative for one polarisation and positive for another, and that is the widest of several such stretches. But to count as hyperbolic it has to be larger in size than ε₂ in both, and no such range is 0.05 eV wide. Within that stretch it comes nearest at 4.52 eV, where ε is 0.48 + 12i across c and −0.49 + 13i along c."]}, "run_times": {"this_property": ["r²SCAN single point with independent-particle optics (14 atoms, 288 k-points, 250 bands, k·p interpolation between the k-points): 71 s on 16 vCPUs (AMD EPYC)."]}}